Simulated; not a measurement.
{"formula": "TaCrFe4", "space_group": "P-3m1", "property": "magnetic ground state among collinear orders", "method": {"name": "r²SCAN", "program": "dft", "known_error": "On metals of V to Ni other than oxides and halides in our tests, it told rightly whether a magnet has a net moment or is an antiferromagnet in 82 of 96, made strong magnets' net moments 14% too large on average, and gave moments to 13 of 22 that have no magnetic order. Its competing phases and elements may have used any of our builds. Put on one zero, their energies agreed within 0.13 meV per atom in nine of ten, but about one magnetic run in fifty ended in another state."}, "notes": ["The moments are spins alone, and a site's is that within a sphere whose radius is about 0.4 of its atom's shortest bond.", "A label such as Fe1 counts that element's sites, in the structure's order.", "The values with spin–orbit coupling rest on a further run, with no atom moved and the spins started along c. All the others leave it out.", "The polarisation is averaged over about 0.1 eV.", "Moments that are too large can reverse the polarisation's sign, as they do in iron.", "r²SCAN puts the magnetic metals Cr, Fe and Co too low in energy beside many of their compounds, so one that has been made can seem unstable, most of all where that element is among its competing phases.", "In our tests r²SCAN made most magnetic metals' net moments too large, a few by over half. A weak moment can be several times too large, and even a large one may not be real."], "caution": "Some of these results are doubtful; see the notes after them.", "values": {"magnetic_order": "ferrimagnetic", "kind_of_order_is_decided_in_this_method": true, "net_moment_μB_per_formula_unit": 5.35, "magnetisation_T": 0.79, "site_moments_μB": {"Ta": -0.28, "Cr": -3.46, "Fe1": 2.55, "Fe2": 2.43, "Fe3": 2.46}, "spin_polarisation_at_fermi_level_percent": 22, "with_spin_orbit": {"sizes_of_spin_moments_μB": {"Ta": 0.29, "Cr": 3.46, "Fe": {"from": 2.42, "to": 2.54}}, "net_spin_moment_μB_per_formula_unit": 5.3}, "without_it_on_the_same_k_points": {"sizes_of_spin_moments_μB": {"Ta": 0.28, "Cr": 3.47, "Fe": {"from": 2.42, "to": 2.55}}, "net_spin_moment_μB_per_formula_unit": 5.32}, "list_of_orders": [{"order": "the ground state's order (spins opposed in none of the Fe2–Fe3 pairs at 2.41 Å, none of the Fe1–Fe3 pairs at 2.42 Å and all of the Cr–Fe3 pairs at 2.77 Å)", "energy_meV_per_magnetic_atom": -105}, {"order": "spins opposed in half of the Fe2–Fe3 pairs at 2.41 Å, half of the Fe1–Fe3 pairs at 2.42 Å and none of the Cr–Fe3 pairs at 2.77 Å", "energy_meV_per_magnetic_atom": -37}, {"order": "spins opposed in all of the Fe2–Fe3 pairs at 2.41 Å, none of the Fe1–Fe3 pairs at 2.42 Å and all of the Cr–Fe3 pairs at 2.77 Å", "energy_meV_per_magnetic_atom": -1.7}, {"order": "parallel spins on Cr, Fe1, Fe2 and Fe3 with Ta opposed (2.4 μB on Cr)", "energy_meV_per_magnetic_atom": 0}]}, "structure": {"cell": {"a": 4.829, "c": 7.842}, "sites": [["Ta", "2d", "1/3", "2/3", 0.0614], ["Cr", "2d", "1/3", "2/3", 0.4417], ["Fe", "1a", 0, 0, 0], ["Fe", "1b", 0, 0, 0.5], ["Fe", "6i", 0.1689, 0.8311, 0.7488]], "relaxed_in": "r²SCAN", "starting_structure": "a guess, made by putting other elements into another crystal's structure, and relaxing or resizing it with learned potentials"}, "ground_state": {"method": "r²SCAN", "program": "dft", "energy_above_hull_meV_per_atom": 124}, "notes_on_the_results": {"notes": ["By their coarse meshes of k-points, the list's energies can be several meV off.", "Spins are parallel out to 2.45 Å, and opposed in all of the Cr–Fe3 pairs at 2.77 Å and in all of the Cr–Fe2 pairs at 2.83 Å.", "This is the lowest state found from 96 collinear starts. The list's distances and energies, per Cr or Fe atom, are from rougher runs with fewer k-points, on one structure close to the final one. With the two compared states relaxed and with the full k-points, this state lies 89 meV per Cr or Fe atom below the state whose large Cr and Fe spins are parallel. The list leaves out further states, from +46 up."]}}